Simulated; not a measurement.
{"formula": "Ag2SO4", "space_group": "Fd-3m", "property": "band gap", "method": {"name": "HSE06, without phonons or spin–orbit coupling, but for the values that name the coupling", "program": "dft", "known_error": "In our tests on 80 compounds of Cu or Ag, HSE06 missed the measured gap by 0.35 eV on average, and was usually too narrow."}, "caution": "The crystal's structure or ground state is in some doubt; see the notes after the results.", "structure": {"origin_choice": 2, "cell": {"a": 8.874}, "sites": [["Ag", "16c", 0, 0, 0], ["S", "8b", 0.375, 0.375, 0.375], ["O", "32e", 0.2783, 0.2783, 0.2783]], "relaxed_in": "r²SCAN", "starting_structure": "a calculated one from the Open Quantum Materials Database"}, "values": {"band_gap_eV": 2.83, "gap_type": "direct", "valence_top_at": "Γ", "conduction_bottom_at": "Γ", "least_direct_gap_eV": 2.83, "band_gap_with_spin_orbit_eV": 2.76}, "measured": ["Measured on Ag2SO4 (orthorhombic, Fddd): band gap 3.86 eV (powder, 300 K, UV-vis-NIR diffuse reflectance).", "Measured on Ag2SO4 (Fddd): optical gap 3.86 eV (at room temperature, by diffuse reflectance, on a polycrystalline sample)."], "ground_state": {"method": "r²SCAN", "program": "dft", "energy_above_hull_meV_per_atom": 43, "band_gap_eV": 1.57, "magnetic_order": "none"}, "notes_on_the_results": {"notes": ["The gap with spin–orbit coupling is HSE06's, less the 0.07 eV that the coupling takes from the gap in r²SCAN on this structure.", "The remaining notes are on the crystal's structure and ground state.", "The crystal lies 43 meV per atom above another structure of this formula, one from the Materials Project in space group Fddd."]}, "run_times": {"this_property": ["HSE06 single point (14 atoms, 4×4×4 k-mesh): 10 s on 16 vCPUs (AMD EPYC).", "r²SCAN+SOC single point with band energies (14 atoms, 4×4×4 k-mesh, with a search for the band edges over many further k-points): 7 s on 16 vCPUs (AMD EPYC).", "Together these used 4.5 vCPU-minutes.", "Of these, the runs added for a study of the band edges with spin–orbit coupling (methods run: r²SCAN+SOC) used 1.9 vCPU-minutes.", "A calculation may also rest on runs that weren't added for it."]}}